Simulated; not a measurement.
{"formula": "Sc3PdZn2", "space_group": "P-3m1", "property": "Bader charges", "method": {"name": "r²SCAN, with Bader's analysis of the density", "program": "our DFT code", "known_error": "In our tests on over 100 crystals, our DFT code's and VASP's mean charges of an element differed by 0.01 e in the median, and by about 0.3 e at most, in perchlorates, where our DFT code's match a calculation with all the electrons."}, "notes": ["A Bader charge is not an oxidation state: in a salt it's usually smaller, and in an alloy it also counts how the atoms share the space.", "Our own script averages the atoms' charges, and gives any maximum of the density on a bond between two like atoms of a non-metal or metalloid to those atoms.", "Electrons between the atoms, as in an electride, count as an atom's unless the density has a maximum there."], "structure": {"cell": {"a": 4.69, "c": 5.749}, "sites": [["Sc", "1a", 0, 0, 0], ["Sc", "2d", "1/3", "2/3", 0.3378], ["Pd", "1b", 0, 0, 0.5], ["Zn", "2d", "1/3", "2/3", 0.8422]], "relaxed_in": "r²SCAN", "starting_structure": "a calculated one from the Alexandria database"}, "values": {"mean_charges_e": {"Sc": 1.51, "Pd": -1.97, "Zn": -1.28}, "mean_basin_volumes_Å3": {"Sc": 11.8, "Pd": 28.0, "Zn": 23.1}}, "ground_state": {"method": "r²SCAN", "program": "our DFT code", "energy_above_hull_meV_per_atom": 6, "magnetic_order": "none"}, "run_times": {"this_property": ["Our DFT code, r²SCAN single point with Bader charges (6 atoms, 972 k-points): 17 s on 4 vCPUs (AMD EPYC)."]}}